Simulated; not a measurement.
{"film": "amorphous InGaZnO₄ (cooled at 270 K/ps)", "defect": "one added H", "method": "Plane-wave PAW DFT in VASP 6.6.1, with the potentials In_d, Ga_d_GW, Zn, O and H, at 450 eV, in a periodic amorphous cell of about 72 metal atoms, made self-consistent at the one k-point (¼, ¼, ¼). Each run begins with a rough one in PBEsol, which in a charged cell gives a BRMIX warning, as it starts from neutral atoms. Every run is a single point at a structure that r²SCAN relaxed in our DFT code, in a cell that a learned potential had quenched. A defect's structure is a minimum from a search about one site. It needn't be the lowest there, nor its charge the stable one. The cell has one defect for about 100 O, and a uniform background cancels any charge. Its O are matched to the perfect film's by the least movement, which also names any vacant site, and a distance from the defect is from the nearest of that site and its H. r²SCAN and LAK are meta-GGAs, and HSE06 is a screened hybrid. A quadrupole coupling, as NMR sees it, is C_Q = eQV_zz/h, where V_zz is the largest principal value in size of the electric field gradient at the nucleus, with the atoms at rest and no spin. η is that tensor's asymmetry, from 0 to 1, and near 1 the sign of C_Q means little. Q is 2.85783 for ²H, −25.58 for ¹⁷O, 772 for ¹¹⁵In, 107 for ⁷¹Ga and 122 for ⁶⁷Zn, in mb (Pyykkö, Mol. Phys. 116, 1328, 2018), the last good to 8%. The cores are frozen, so their polarisation is left out. The atoms described are any H, any hydroxyl's O, the nearest metal to any H on metal and, where electrons are trapped, the nearby metal or pair of metals whose spheres gain most s electrons in r²SCAN. Beside an H, those must also match the metals that hold the electrons in our DFT code. If that leaves no O or no metal, the most changed one is added, which is that within 4 Å whose 1s level the defect moves most, up or down. In, Ga and Zn count as bonded to O within 2.65, 2.35 and 2.5 Å, and to H within 2.45, 2.2 and 2.25, and H to O within 1.3.", "film's_making": "The film is modelled by 8 cubic, periodic and stoichiometric cells of 168 atoms, with no surface and no hydrogen of their own. A learned potential cooled each from a melt, at 270 K/ps from 1,900 to 700 K, at no pressure. r²SCAN relaxed the cells to zero pressure, though a cube keeps a shear stress of about 1 GPa, and aged them: it put a vacancy (neutral, and +2) or a proton at each O, or a hydride beside each metal atom, relaxed, undid that and relaxed again, and kept any form that was over 0.04 eV lower with no O–O or metal–metal bond. A wider search can still find lower ones. A sputtered or ALD film isn't made so, and its structure may differ.", "known_errors": "Against PySCF's r²SCAN with all electrons in 11 small molecules, the gradients at In, Ga and Zn were on average 10 to 12% too small with the usual potentials, and 2 to 4% with semicore ones, which free the next s and p shells. With either they were about 4% too small at O, and 3% too large at H. In four cells of amorphous InGaZnO₄, semicore potentials raised In's by 10%, Ga's by 9% and Zn's by 4%. No value here is corrected for that. In five defects' cells with the usual potentials, a cutoff of 600 eV or four k-points moved an element's in r²SCAN by under 1% on average. No larger cell was tried, and no second code has repeated a film.", "lab_check": "Against seven measured couplings of Zn, Ga and O in crystalline oxides and hydroxides, r²SCAN's median miss was 20%, which misses our bar of 15%, LAK's 20% and HSE06's 18%. r²SCAN's were 20 to 26% too small at three Ga, 43% at the one Zn, and up to 17% too large at three O. With semicore potentials, which we tried afterwards, its median miss was 18%. We found none at In or H, or in a film.", "series": "Quadrupole couplings: added H atoms in amorphous InGaZnO₄ (cooled at 270 K/ps)", "cell": {"name": "cell 3, site 121", "atoms_with_no_defect": "In24 Ga24 Zn24 O96", "side_Å": 13.01, "film's_density_g/cm³": 5.75}, "charge": "−1", "hydrogen_is": "H on metal", "atoms_within_4_Å_of_the_defect_or_described_below,_by_their_numbers_in_this_cell,_xyz_in_Å": "H 168: 0.00 0.00 0.00; Zn 52: -1.10 1.30 -0.12; In 14: 0.72 -1.62 0.29; O 121: -1.43 -2.19 0.50; O 97: -0.67 2.12 1.53; O 133: -0.32 2.07 -1.72; O 159: 2.14 0.01 -1.85; Zn 55: -1.81 -1.07 2.05; O 143: 2.75 -0.40 1.01; O 79: -0.14 -0.47 2.94; Ga 40: 0.37 1.32 2.88; O 86: 0.40 -2.67 -1.75; O 137: -2.82 1.02 -1.23; In 4: 0.77 -1.00 -3.18; Ga 28: -1.73 1.37 -2.71; In 3: 1.66 2.21 -2.24; O 74: 2.57 -2.51 -0.34; O 126: -1.21 -0.25 -3.39; In 21: 3.16 1.61 0.92; O 164: 0.76 -3.13 1.76; Ga 27: 3.50 -0.84 -0.75; O 109: -3.48 -0.21 1.42; Zn 60: -3.71 -0.73 -0.50; O 83: 2.09 1.81 2.73; In 2: -1.60 -3.30 -1.30; O 84: 2.51 3.01 -0.48", "about_this_form": ["This form came from a search for H on metal, which usually isn't the lowest at this charge: in r²SCAN a hydroxyl beside a metal–metal bond is often lower.", "The film doesn't go back once this defect is undone, so its changes include a lasting rearrangement."], "nuclei": [{"nucleus": "²H of atom 168", "is": "an H on metal", "neighbours_(and_how_many_O_each_metal_has)": "Zn at 1.71 Å (3 O), In at 1.80 Å (5 O); nearest O at 2.66 and 2.69 Å", "C_Q_MHz": {"r²SCAN": 0.088, "LAK": 0.091, "HSE06": 0.091}, "η": {"r²SCAN": 0.01, "LAK": 0.01, "HSE06": 0.01}}, {"nucleus": "¹⁷O of atom 137", "is": "the most changed O within 4 Å", "neighbours_(and_how_many_O_each_metal_has)": "Ga at 1.87 Å (4 O), Zn at 2.07 Å (3 O), Zn at 2.09 Å (4 O), Zn at 2.14 Å (5 O)", "from_the_defect_Å": 3.24, "in_the_perfect_film": "Ga at 1.80 Å (4 O), Zn at 1.94 Å (4 O), Zn at 1.97 Å (4 O)", "moved_from_there_Å": 0.44, "in_the_perfect_film_in_r²SCAN": {"C_Q_MHz": 4.02, "η": 0.73}, "C_Q_MHz": {"r²SCAN": 3.82, "LAK": 3.6, "HSE06": 3.96}, "η": {"r²SCAN": 0.22, "LAK": 0.28, "HSE06": 0.17}}, {"nucleus": "⁶⁷Zn of atom 52", "is": "the nearest metal to an H on metal", "neighbours": "O at 1.89, 1.94 and 2.07 Å; H at 1.71 Å; nearest metal Ga at 2.66 Å", "from_the_defect_Å": 1.71, "in_the_perfect_film": "O at 1.88, 1.92, 2.02 and 2.19 Å; nearest metal Ga at 2.93 Å", "moved_from_there_Å": 0.63, "in_the_perfect_film_in_r²SCAN": {"C_Q_MHz": -23.1, "η": 0.88}, "C_Q_MHz": {"r²SCAN": -22.2, "LAK": -22.3, "HSE06": -23.1}, "η": {"r²SCAN": 0.41, "LAK": 0.39, "HSE06": 0.39}}], "other_atoms_within_4_Å": {"columns": "the atom (and its neighbours), its distance from the defect in Å, C_Q in MHz in the perfect film in r²SCAN, the same here in r²SCAN, LAK and HSE06, and η here in r²SCAN", "rows": ["In 14 (5 O and 1 H, was 5 O) 1.80 234 287 286 300 0.97", "O 121 (In3Zn, was In2Zn2) 2.66 -2.22 -2.71 -2.51 -2.79 0.77", "O 97 (InGaZn) 2.70 5.62 5.98 5.56 6.20 0.23", "O 133 (InGaZn) 2.71 4.75 4.11 3.79 4.32 0.72", "O 159 (In2Ga) 2.83 -3.93 4.53 4.26 4.72 0.42", "Zn 55 (4 O) 2.93 16.1 13.3 13.5 13.6 0.75", "O 143 (In2GaZn) 2.96 -2.95 1.35 1.23 1.45 0.51", "O 79 (GaZn3) 2.98 2.32 2.80 2.67 2.84 0.92", "Ga 40 (4 O, was 5 O) 3.19 -16.3 -17.2 -17.2 -18.0 0.28", "O 86 (In3Ga) 3.22 -2.86 3.01 2.88 3.05 0.76", "In 4 (6 O) 3.42 -227 -183 -181 -193 0.66", "Ga 28 (4 O) 3.49 12.0 10.5 10.5 10.9 0.97", "In 3 (6 O) 3.56 227 -179 -178 -187 0.91", "O 74 (In2Ga2, was In2GaZn) 3.61 -3.51 1.48 1.46 1.44 0.83", "O 126 (In2Ga) 3.61 4.65 5.38 4.99 5.63 0.36", "In 21 (5 O) 3.67 207 277 273 293 0.82", "O 164 (In3Zn) 3.67 -2.46 -1.82 -1.76 -1.93 0.38", "Ga 27 (5 O, was 4 O) 3.68 11.9 16.1 16.2 16.5 0.72", "O 109 (Zn4) 3.76 2.21 1.80 1.59 1.91 0.50", "Zn 60 (4 O) 3.81 -8.0 -18.6 -18.9 -19.4 0.66", "O 83 (InGaZn) 3.89 -4.10 4.97 -4.65 5.18 1.00", "In 2 (5 O) 3.89 245 224 221 237 0.10", "O 84 (In2Ga) 3.95 4.43 4.74 4.40 4.94 0.68"]}, "run_times": ["r²SCAN ground state, with core levels and field gradients, in VASP, 2 runs (168 to 169 atoms): 529 to 626 s each on 16 vCPUs (AMD EPYC, Intel Xeon).", "LAK ground state, with core levels and field gradients, in VASP (169 atoms): 940 s on 16 vCPUs (AMD EPYC).", "HSE06 ground state, with core levels and field gradients, in VASP (169 atoms): 2,916 s on 16 vCPUs (Intel Xeon)."]}